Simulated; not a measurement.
{"formula": "BaCaSn", "space_group": "P-62m", "property": "electric field gradients and quadrupole couplings", "method": {"name": "r²SCAN", "program": "dft", "known_error": "These runs use's own PAW data, which differ from the ground state's."}, "notes": ["The gradients are for atoms at rest. Vzz is the tensor's principal value of largest size. A coupling is the size of eQVzz/h, for the isotope's tabulated quadrupole moment Q (Stone, IAEA, INDC(NDS)-0833, 2021). A site's number counts its element's sites in the structure's order.", "Spin–orbit coupling is left out, which can move the gradients at and beside Sn. In our tests it moved some heavy elements' by next to nothing, and Bi's in Bi₂Se₃ by over half."], "caution": "Some of these results are doubtful; see the notes after them.", "structure": {"cell": {"a": 8.667, "c": 5.294}, "sites": [["Ba", "3f", 0.4225, 0, 0], ["Ca", "3g", 0.7453, 0, 0.5], ["Sn", "1a", 0, 0, 0], ["Sn", "2d", "1/3", "2/3", 0.5]], "relaxed_in": "r²SCAN", "starting_structure": "a calculated one from the Open Quantum Materials Database"}, "values": {"sites": {"Ba": {"Vzz_1e21_V_per_m2": 12.0, "asymmetry": 0.15, "Vzz_axis": "at right angles to c (towards a neighbouring Sn)", "isotope": "137Ba", "quadrupole_coupling_size_MHz": 68.3, "highest_NQR_line_MHz": 34.3}, "Ca": {"Vzz_1e21_V_per_m2": 1.31, "asymmetry": 0.01, "isotope": "43Ca", "quadrupole_coupling_size_MHz": 1.29, "highest_NQR_line_MHz": 0.277}, "Sn1": {"Vzz_1e21_V_per_m2": -1.59, "asymmetry": 0.0}, "Sn2": {"Vzz_1e21_V_per_m2": -1.21, "asymmetry": 0.0}}}, "ground_state": {"method": "r²SCAN", "program": "dft", "energy_above_hull_meV_per_atom": 46, "magnetic_order": "none"}, "notes_on_the_results": {"notes": ["At Ca, Sn1 and Sn2, a coarser mesh of k-points may change the gradient by up to a quarter, or by 0.04 × 10²¹ V/m² where it is small.", "The remaining notes are on the crystal's structure and ground state.", "The crystal lies 46 meV per atom above another structure of this formula, one from the Materials Project in space group Pnma.", "The ground state's bands, in r²SCAN, touch or overlap only slightly, and that functional can close a real gap."]}, "run_times": {"this_property": ["r²SCAN single point with electric field gradients (9 atoms, 1,600 k-points): 99 s on 4 vCPUs (Intel Xeon).", "r²SCAN single point with electric field gradients on a coarser k-mesh as a check (9 atoms, 768 k-points): 2.0 min on 4 vCPUs (Intel Xeon).", "Together these used 14 vCPU-minutes."]}}